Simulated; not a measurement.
{"formula": "Hf4MnCu", "space_group": "P4/mmm", "property": "magnetic ground state among collinear orders", "method": {"name": "r²SCAN", "program": "dft", "known_error": "On metals of V to Ni other than oxides and halides in our tests, it told rightly whether a magnet has a net moment or is an antiferromagnet in 82 of 96, made strong magnets' net moments 14% too large on average, and gave moments to 13 of 22 that have no magnetic order. Its competing phases and elements may have used any of our builds. Put on one zero, their energies agreed within 0.13 meV per atom in nine of ten, but about one magnetic run in fifty ended in another state."}, "notes": ["The moments are spins alone, and a site's is that within a sphere whose radius is about 0.4 of its atom's shortest bond.", "A label such as Hf1 counts that element's sites, in the structure's order.", "The values with spin–orbit coupling rest on a further run, with no atom moved and the spins started along c. All the others leave it out.", "Moments that are too large can reverse the polarisation's sign, as they do in iron.", "In our tests r²SCAN made most magnetic metals' net moments too large, a few by over half. A weak moment can be several times too large, and even a large one may not be real."], "caution": "Some of these results are doubtful; see the notes after them.", "values": {"magnetic_order": "ferromagnetic", "kind_of_order_is_decided_in_this_method": true, "net_moment_μB_per_formula_unit": 3.57, "magnetisation_T": 0.36, "site_moments_μB": {"Hf1": 0.07, "Hf2": -0.14, "Mn": 3.74}, "spin_polarisation_at_fermi_level_percent": -37, "with_spin_orbit": {"sizes_of_spin_moments_μB": {"Mn": 3.74}, "net_spin_moment_μB_per_formula_unit": 3.58}, "without_it_on_the_same_k_points": {"sizes_of_spin_moments_μB": {"Mn": 3.74}, "net_spin_moment_μB_per_formula_unit": 3.58}, "list_of_orders": [{"order": "parallel spins", "energy_meV_per_magnetic_atom": 0}, {"order": "spins opposed in none of the Mn–Mn pairs at 3.15 Å, none at 4.46 Å and all at 11.57 Å", "energy_meV_per_magnetic_atom": 11.5}, {"order": "spins opposed in 1/4 of the Mn–Mn pairs at 3.15 Å, half at 4.46 Å and none at 11.57 Å", "energy_meV_per_magnetic_atom": 83}, {"order": "spins opposed in half of the Mn–Mn pairs at 3.15 Å, all at 4.46 Å and none at 11.57 Å", "energy_meV_per_magnetic_atom": 104}, {"order": "spins opposed in all of the Mn–Mn pairs at 3.15 Å, none at 4.46 Å and none at 11.57 Å", "energy_meV_per_magnetic_atom": 183}]}, "structure": {"cell": {"a": 3.151, "c": 11.566}, "sites": [["Hf", "2g", 0, 0, 0.3498], ["Hf", "2h", 0.5, 0.5, 0.1657], ["Mn", "1a", 0, 0, 0], ["Cu", "1d", 0.5, 0.5, 0.5]], "relaxed_in": "r²SCAN", "starting_structure": "a calculated one from the Alexandria database"}, "ground_state": {"method": "r²SCAN", "program": "dft", "energy_above_hull_meV_per_atom": 52}, "notes_on_the_results": {"notes": ["By their coarse meshes of k-points, the list's energies can be several meV off.", "The polarisation is averaged over about 0.1 eV, and is negative since it favours the minority spin.", "This is the lowest state found from eight collinear starts. The list's distances and energies, per Mn, are from rougher runs with fewer k-points, on the structure relaxed from parallel spins. With the two compared states relaxed and with the full k-points, the best other state lies 11.6 meV per Mn higher. The list leaves out further states, from +108 up."]}}